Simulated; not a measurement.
{"series": "MoBr2*, on the clean faces of conductors", "what_changes": "the face", "about": "These values are gathered from the members' own records, and the series may have further members that aren't given here. A pair of members is compared in the methods that have both. The methods disagree on it if two put it in opposite orders, each by more than any stated margin, and it's otherwise too close to tell if one is within that margin. Signs are counted likewise. A percentage is null where the mean size is within the margin. Agreement between methods doesn't show that they're right.", "quantities": [{"quantity": "the energy of Mo(solid) + 2 HBr(g) → MoBr2* + H2(g), in eV", "methods_and_checks": ["Plane-wave PAW DFT. rev-vdW-DF2 made the structures and vibrations, from starts that learned potentials proposed, and r²SCAN+rVV10, optB88-vdW and RPBE are single points on those structures. optB88-vdW is close kin to rev-vdW-DF2, so their agreement shows little, and RPBE has no dispersion, so it binds large fragments too weakly. A star marks what is adsorbed. Each fragment is alone in its cell on a clean face, where a film that grows is crowded and rough. Energies are electronic, with no zero-point energy unless they say so. Against 9 binding energies of H, O and small molecules on Ru, Rh and Ir, derived from measurements, the mean absolute error was 0.33 eV (29% of the mean size) in rev-vdW-DF2, 0.49 (43%) in r²SCAN+rVV10, 0.33 (29%) in optB88-vdW and 0.29 (25%) in RPBE. In rev-vdW-DF2, all of them were too strong. RPBE's error is mostly that of NH₃ and two alkanes, which it binds too weakly or not at all. In rev-vdW-DF2, 7 differences between them of over 0.2 eV (0.61 on average) were 25% off, and 100% had the right sign. So rev-vdW-DF2 missed our pass mark (0.2 eV and 25%, with differences under 50% off and 85% right in sign). Trends between faces are barely tested. No measured case had a halogen, a precursor or a large ligand, or was on Mo or a compound. In all 26 whole reactions that were checked against tabulated enthalpies (of metal halides, carbonyls and RuO₄), all four methods put the way from the gaseous precursor to the film too far uphill, by a mean 1.6 to 1.9 eV a molecule (47% to 57% of the mean size). Their spread doesn't show this error, and how it's shared among the steps is unknown."], "members": [{"member": "Mo(110)", "rev-vdW-DF2": -3.22, "r²SCAN+rVV10": -3.44, "optB88-vdW": -3.41, "RPBE": -2.48}, {"member": "Mo(111)", "rev-vdW-DF2": -4.45, "r²SCAN+rVV10": -4.83, "optB88-vdW": -4.57, "RPBE": -3.77}, {"member": "Mo(321)", "note": "In DFT 2 of its 5 starts didn't stay whole, and the lowest of those became Mo* + 2 Br*, so this minimum may be a high and short-lived one, whose energy is no guide to how strongly the face binds it.", "rev-vdW-DF2": -4.31, "r²SCAN+rVV10": -4.65, "optB88-vdW": -4.41, "RPBE": -3.43}, {"member": "Mo₃Si(110)", "rev-vdW-DF2": -2.47, "r²SCAN+rVV10": -2.55, "optB88-vdW": -2.59, "RPBE": -1.66}, {"member": "Mo₅Si₃(110)", "rev-vdW-DF2": -2.97, "r²SCAN+rVV10": -3.24, "optB88-vdW": -3.04, "RPBE": -2.04}, {"member": "hexagonal MoSi₂(10-11)", "note": "In DFT 1 of its 5 starts didn't stay whole, and the lowest of those became MoBr* + Br*, so this minimum may be a high and short-lived one, whose energy is no guide to how strongly the face binds it.", "rev-vdW-DF2": -2.21, "r²SCAN+rVV10": -2.55, "optB88-vdW": -2.34, "RPBE": -1.61}, {"member": "tetragonal MoSi₂(110)", "rev-vdW-DF2": -2.57, "r²SCAN+rVV10": -2.74, "optB88-vdW": -2.74, "RPBE": -1.77}, {"member": "tetragonal MoSi₂(112)", "rev-vdW-DF2": -3.08, "r²SCAN+rVV10": -3.44, "optB88-vdW": -3.15, "RPBE": -2.59}, {"member": "β-Mo₂N(001)", "rev-vdW-DF2": -2.83, "r²SCAN+rVV10": -3.13, "optB88-vdW": -3.06, "RPBE": -1.9}], "agreement": {"margin": 0.05, "all methods but RPBE": {"on_each_member's_sign": {"agree": 9, "disagree": 0}, "on_each_pair's_order": {"agree": 33, "disagree": 0, "too_close_to_tell": 3}}, "all methods": {"on_each_member's_sign": {"agree": 9, "disagree": 0}, "on_each_pair's_order": {"agree": 33, "disagree": 1, "too_close_to_tell": 2}}, "r²SCAN+rVV10 against rev-vdW-DF2": {"on_each_member's_sign": {"agree": 9, "disagree": 0}, "on_each_pair's_order": {"agree": 34, "disagree": 0, "too_close_to_tell": 2}, "mean_difference": -0.273, "mean_absolute_difference_as_percent_of_the_mean_size": 8.8, "mean_absolute_difference_in_changes_between_members_as_percent_of_their_mean_size": 13.0}, "optB88-vdW against rev-vdW-DF2": {"on_each_member's_sign": {"agree": 9, "disagree": 0}, "on_each_pair's_order": {"agree": 35, "disagree": 0, "too_close_to_tell": 1}, "mean_difference": -0.133, "mean_absolute_difference_as_percent_of_the_mean_size": 4.3, "mean_absolute_difference_in_changes_between_members_as_percent_of_their_mean_size": 7.2}, "RPBE against rev-vdW-DF2": {"on_each_member's_sign": {"agree": 9, "disagree": 0}, "on_each_pair's_order": {"agree": 34, "disagree": 1, "too_close_to_tell": 1}, "mean_difference": 0.762, "mean_absolute_difference_as_percent_of_the_mean_size": 24.4, "mean_absolute_difference_in_changes_between_members_as_percent_of_their_mean_size": 20.1}}}]}